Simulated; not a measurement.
{"formula": "In(SeH)Se", "space_group": "Pc", "property": "one free layer's structure and bands, and the energy to peel it off the crystal", "method": {"name": "r²SCAN+rVV10, with HSE06 for the gap that is marked so", "program": "dft", "known_error": "In our tests its exfoliation energies lay within the wide scatter of measurements for three crystals and 35% under the one measurement for a fourth, the gaps of 11 monolayers were on average a fifth narrower than tunnelling spectra give on a substrate (which itself narrows them), and the ionisation energies of three dichalcogenides were within 0.15 eV of the usual values on a substrate, so that with the narrow gaps their affinities came out 0.4 to 0.6 eV too large, while wide-gap BN's ionisation energy was 1.5 eV too small. Those tests were all without HSE06."}, "notes": ["A layer's two faces differ, and the crystal's layers all point one way, so the free layer's energy includes that of the field across it, which the crystal lacks.", "The layer is polar, so its ionisation energies and affinities are for its lower face and then its upper one, by the heights in its structure.", "The layer's values leave out spin–orbit coupling.", "The shortest contact between the crystal's layers is H–Se.", "The layer was relaxed with about 14 Å of vacuum between its images, keeping its symmetry, and wasn't tested for distortions or unstable vibrations. Its cell is converged to about 0.3% by its stress, with any steps made between relaxations in fixed cells.", "The space group and the ground state are the bulk crystal's, as are the sizes of the errors in the later notes, though their warnings about the method hold for the layer too."], "caution": "Some of these results are doubtful; see the notes after them.", "structure": {"free_layer": {"layer_group_in_its_standard_setting": "pb11", "cell": {"a": 4.063, "b": 6.962, "gamma": 90.0}, "columns": ["element", "x", "y", "height_Å"], "atoms": [["In", 0.2587, 0.586, -0.656], ["In", 0.7413, 0.086, -0.656], ["H", 0.0626, 0.756, 1.887], ["H", 0.9374, 0.256, 1.887], ["Se", 0.2433, 0.9205, -1.887], ["Se", 0.7567, 0.4205, -1.887], ["Se", 0.2968, 0.593, 1.854], ["Se", 0.7032, 0.093, 1.854]], "relaxed_in": "r²SCAN+rVV10"}, "bulk_crystal": {"cell": {"a": 6.872, "b": 4.063, "c": 6.962, "beta": 90.98}, "sites": [["In", "2a", 0, 0.2402, 0], ["H", "2a", 0.3683, 0.437, 0.1829], ["Se", "2a", 0.3665, 0.2017, 0.0201], ["Se", "2a", 0.8222, 0.2582, 0.3319]], "relaxed_in": "r²SCAN+rVV10", "starting_structure": "a calculated one from the Open Quantum Materials Database"}}, "values": {"exfoliation_energy_meV_per_Å2": 14.5, "exfoliation_energy_meV_per_atom": 51, "layer_band_gap_eV": 1.35, "layer_gap_is_direct": true, "layer_valence_top_at": "Γ", "layer_conduction_bottom_at": "Γ", "layer_band_gap_hse06_eV": 1.89, "layer_ionisation_energy_eV": [5.44, 5.79], "layer_electron_affinity_eV": [4.09, 4.44], "layer_step_in_vacuum_level_eV": 0.35, "layer_magnetic_order": "none", "layer_thickness_between_outermost_nuclei_Å": 3.77, "layer_strain_when_freed_percent": 0.0, "layer_spacing_in_the_crystal_Å": 6.87, "shortest_contact_between_layers_Å": 3.35}, "ground_state": {"method": "r²SCAN+rVV10", "program": "dft", "energy_above_hull_meV_per_atom": 4, "magnetic_order": "none"}, "notes_on_the_results": {"notes": ["Where the edges lie is less sure than the gap, since other valleys may come close.", "In HSE06, by the DFT code, at the same positions and without spin–orbit coupling or a dipole correction, the layer's gap is 1.89 eV, direct or nearly so. The crystal's gap in HSE06 is 1.50 eV.", "The remaining notes are on the crystal's structure and ground state.", "At its size, the gap in r²SCAN+rVV10 is typically 20 to 40% too narrow, by our tests, and can be under half the real one."]}, "run_times": {"this_property": ["r²SCAN+rVV10 single point, 8 runs (8 atoms): from 20 s (24 k-points, cell with vacuum) to 67 s (240 k-points) on 4 vCPUs, summing to 4.9 min.", "r²SCAN+rVV10 single point (8 atoms, 240 k-points): 12 s on 16 vCPUs (Intel Xeon).", "r²SCAN+rVV10 relaxation in a fixed cell, 6 runs (8 atoms): from 9 s (40 k-points, cell with vacuum, 5 steps) to 20 s (240 k-points, 4 steps) on 16 vCPUs, summing to 79 s.", "r²SCAN+rVV10 single point with band energies (8 atoms, 24 k-points, bands at 51 k-points, cell with vacuum): 13 s on 16 vCPUs (AMD EPYC).", "r²SCAN+rVV10 single point with band energies (8 atoms, 24 k-points, bands at 12 k-points, cell with vacuum): 23 s on 4 vCPUs (Intel Xeon).", "HSE06 single point with band energies (8 atoms, 30 k-points, bands at 1 k-point): 14 s on 32 vCPUs (AMD EPYC).", "HSE06 single point with band energies (8 atoms, 105 k-points, bands at 2 k-points): 19 s on 16 vCPUs (AMD EPYC).", "Together these used 61 vCPU-minutes."]}}